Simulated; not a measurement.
{"formula": "FeNi2Zn", "space_group": "Cmmm", "property": "magnetic ground state among collinear orders", "method": {"name": "r²SCAN", "program": "dft", "known_error": "On metals of V to Ni other than oxides and halides in our tests, it told rightly whether a magnet has a net moment or is an antiferromagnet in 82 of 96, made strong magnets' net moments 14% too large on average, and gave moments to 13 of 22 that have no magnetic order. Its competing phases and elements may have used any of our builds. Put on one zero, their energies agreed within 0.13 meV per atom in nine of ten, but about one magnetic run in fifty ended in another state."}, "notes": ["The moments are spins alone, and a site's is that within a sphere whose radius is about 0.4 of its atom's shortest bond.", "Moments that are too large can reverse the polarisation's sign, as they do in iron.", "r²SCAN puts the magnetic metals Cr, Fe and Co too low in energy beside many of their compounds, so one that has been made can seem unstable, most of all where that element is among its competing phases.", "In our tests r²SCAN made most magnetic metals' net moments too large, a few by over half. A weak moment can be several times too large, and even a large one may not be real."], "caution": "Some of these results are doubtful; see the notes after them.", "structure": {"cell": {"a": 5.33, "b": 6.488, "c": 2.667}, "sites": [["Fe", "2a", 0, 0, 0], ["Ni", "4f", 0.25, 0.25, 0.5], ["Zn", "2b", 0.5, 0, 0]], "relaxed_in": "r²SCAN", "starting_structure": "a calculated one from the Alexandria database"}, "values": {"magnetic_order": "ferromagnetic", "kind_of_order_is_decided_in_this_method": true, "net_moment_μB_per_formula_unit": 4.07, "magnetisation_T": 1.03, "site_moments_μB": {"Fe": 3.11, "Ni": 0.62, "Zn": -0.03}, "spin_polarisation_at_fermi_level_percent": -32, "list_of_orders": [{"order": "parallel spins", "energy_meV_per_magnetic_atom": 0}, {"order": "spins opposed in none of the Fe–Fe pairs at 2.67 Å and 1/4 at 4.20 Å", "energy_meV_per_magnetic_atom": 15.2}, {"order": "spins opposed in none of the Fe–Fe pairs at 2.67 Å and half at 4.20 Å", "energy_meV_per_magnetic_atom": 26}, {"order": "spins opposed in half of the Fe–Fe pairs at 2.67 Å and none at 4.20 Å", "energy_meV_per_magnetic_atom": 30}, {"order": "spins opposed in all of the Fe–Fe pairs at 2.67 Å and none at 4.20 Å", "energy_meV_per_magnetic_atom": 44}]}, "ground_state": {"method": "r²SCAN", "program": "dft", "energy_above_hull_meV_per_atom": 53}, "notes_on_the_results": {"notes": ["By their coarse meshes of k-points, the list's energies can be several meV off.", "The polarisation is averaged over about 0.1 eV, and is negative since it favours the minority spin.", "Another structure of this formula, one from Alexandria in space group P4/mmm, lies 26 meV per atom below the crystal.", "This is the lowest state found from 12 collinear starts. The list's distances and energies, per Fe or Ni atom, are from rougher runs with fewer k-points, on the structure relaxed from parallel spins. With the two compared states relaxed and with the full k-points, the best other state of short period (spins opposed in none of the pairs at 2.67 Å and half at 4.20 Å) lies 25 meV per Fe or Ni atom higher. An order that turns over less often, as with two layers up and two down, or unevenly, as with one spin in four, lies closer to parallel spins, at +15.2 meV per Fe or Ni atom in the rougher runs, but isn't counted as the best other state. The list leaves out further states, from +42 up."]}}